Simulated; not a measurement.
{"formula": "CoPd7", "space_group": "I4/mmm", "property": "magnetocrystalline anisotropy and orbital moments", "method": {"name": "r²SCAN with spin–orbit coupling, by second variation with a local stand-in for r²SCAN's exchange–correlation kernel in the spins' response", "program": "dft", "known_error": "On 20 ferromagnetic metals in our tests, given their measured structures and orders, it had the measured easy direction for 15 and the anisotropy constant within a factor of two for 10, but another order can reverse its sign."}, "notes": ["Orbital moments are means over a site's atoms, within atomic spheres, in second variation, and positive where parallel to the atom's spin.", "The anisotropy field is 2K/M, the magnetic hardness is √(K/μ₀M²), and the bound on the energy product is for a coercivity as large as that field.", "The finest k-mesh has 13,824 points, with 74 empty bands and a smearing of 0.1 eV.", "The anisotropy is for 0 K, and includes the dipolar energy. We haven't tested the orbital moments against measurements.", "An element's sites are numbered as they come in the structure.", "The remaining notes are on the crystal's structure and ground state.", "r²SCAN puts the magnetic metals Cr, Fe and Co too low in energy beside many of their compounds, so one that has been made can seem unstable, most of all where that element is among its competing phases.", "r²SCAN can give a metal moments that are too large, or that the real one lacks, and can choose the wrong order."], "values": {"anisotropy_constant_MJ_per_m3": 1.09, "anisotropy_energy_meV_per_magnetic_atom": 0.79, "easy_axis": "c", "direction_is_clear_of_the_k_point_error": true, "anisotropy_field_T": 5.8, "magnetic_hardness_parameter": 2.5, "bound_on_the_energy_product_kJ_per_m3": 43, "spin_magnetisation_T": 0.47, "orbital_moments_μB": {"spins along c": {"Co": 0.092, "Pd1": 0.048, "Pd2": 0.026, "Pd3": 0.035}, "spins along a": {"Co": 0.084, "Pd1": 0.045, "Pd2": 0.028, "Pd3": 0.03}}}, "structure": {"cell": {"a": 3.863, "c": 15.661}, "sites": [["Co", "2a", 0, 0, 0], ["Pd", "2b", 0, 0, 0.5], ["Pd", "4e", 0, 0, 0.2513], ["Pd", "8g", 0, 0.5, 0.121]], "relaxed_in": "r²SCAN", "starting_structure": "a calculated one from the Alexandria database"}, "ground_state": {"method": "r²SCAN", "program": "dft", "energy_above_hull_meV_per_atom": 11, "magnetic_order": "ferromagnetic"}, "notes_on_the_results": {"notes": ["Spin–orbit coupling is added to the collinear state by second variation. In r²SCAN the spin moments within atomic spheres are Co 2.38, Pd1 0.44, Pd2 0.26, Pd3 0.38 μB. The magnetic atoms are taken to be those of Co.", "The easy axis is c. Spins at right angles to it, along a, cost 0.79 meV per magnetic atom more, so K = 1.09 MJ/m³, to within about 0.06 from the k-points and their smearing.", "In meV per magnetic atom, the energy along a less that along c is made of +0.82 from spin–orbit coupling in second variation and −0.02 from the dipolar fields of every atom's moment (without a sample's shape). Half the change in each element's spin–orbit energy is Co +0.06, Pd +0.75. That splits what two elements cause together equally between them, and would add up to the first part if second order were exact."]}, "run_times": {"this_property": ["r²SCAN single point with force-theorem magnetic anisotropy (8 atoms, 512 k-points, spin-polarised): 79 s on 4 vCPUs (AMD EPYC).", "r²SCAN single point with force-theorem magnetic anisotropy, 2 runs (8 atoms, 512 k-points, spin-polarised): 91 s (4,096-point k-mesh for the non-self-consistent bands) and 4.1 min (13,824-point k-mesh for the non-self-consistent bands) on 16 vCPUs (AMD EPYC).", "pymatgen, Ewald sums of magnetic dipoles: 1 s on 4 vCPUs (AMD EPYC).", "Together these used 95 vCPU-minutes."]}}